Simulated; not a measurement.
{"formula": "C4H11GaN2S2", "space_group": "P2_1/c", "property": "phonon spectrum", "method": {"name": "harmonic phonons by finite displacements in r²SCAN+rVV10", "program": "The DFT code for the forces and phonopy 4.13 for the interpolation, with our own scripts for the force constants and sums", "known_error": "In our tests of r²SCAN on insulators without moments, the highest optical frequency at Γ, without any longitudinal shift, was typically 1.3% from the measured one (91 crystals) and the entropy at 298 K 1.2% (62), with nine in ten within about 6 and 4%, but one soft polar mode was 30% too low."}, "notes": ["The force constants are from frozen waves at 8 distinct wavevectors, on a superlattice that is at least 12 Å across.", "The LO–TO splitting is from Born charges and ε∞ found by perturbation theory with r²SCAN.", "The optical frequencies at Γ are without the shift of the longitudinal modes.", "The sums over the modes are given whether or not the crystal survives to each temperature, and leave out anharmonicity and thermal expansion.", "An instability between the calculated wavevectors could be missed, as could a weak one to a uniform strain.", "The Debye temperature is that of a Debye spectrum with the same mean frequency, and can lie far from the usual one, which rests on the sound waves.", "The dispersion's lines are in the reciprocal axes of the conventional cell, and run from Γ up to the wave that doubles the primitive cell. A point with * is interpolated, which is least sure for the lowest branches, and can make a real mode imaginary. At ζ = 0 the longitudinal modes have their shift for that direction. Only the lowest and the highest modes are listed, and … stands for the rest.", "Wavevectors q are in the reciprocal axes of the conventional cell.", "The remaining notes are on the crystal's structure and ground state.", "The gap in r²SCAN+rVV10 is typically 20 to 30% too narrow, by our tests."], "caution": "Some of these results are doubtful; see the notes after them.", "structure": {"cell": {"a": 6.015, "b": 15.563, "c": 8.581, "beta": 104.85}, "sites": [["N", "4e", 0.2039, 0.1469, 0.394], ["N", "4e", 0.2161, 0.2051, 0.712], ["H", "4e", 0.0695, 0.6021, 0.0122], ["H", "4e", 0.0761, 0.2082, 0.0262], ["H", "4e", 0.1276, 0.7406, 0.8883], ["H", "4e", 0.1463, 0.6813, 0.1628], ["H", "4e", 0.1737, 0.0994, 0.3084], ["H", "4e", 0.1591, 0.1538, 0.7686], ["H", "4e", 0.2449, 0.2415, 0.2937], ["H", "4e", 0.3256, 0.0538, 0.5782], ["H", "4e", 0.4477, 0.6571, 0.7261], ["H", "4e", 0.4625, 0.6013, 0.0042], ["H", "4e", 0.495, 0.2403, 0.6249], ["Ga", "4e", 0.2511, 0.5029, 0.4977], ["C", "4e", -0.0105, 0.1615, 0.4418], ["C", "4e", 0.027, 0.2305, 0.57], ["C", "4e", 0.3805, 0.1145, 0.5331], ["C", "4e", 0.4307, 0.1811, 0.6658], ["S", "4e", 0.0693, 0.543, 0.6915], ["S", "4e", 0.4766, 0.6009, 0.4154]], "relaxed_in": "r²SCAN+rVV10", "starting_structure": "a measured one from the Crystallography Open Database"}, "values": {"has_imaginary_modes": null, "highest_frequency_cm-1": 3337, "optical_frequencies_at_gamma_cm-1": [31, 32, 36, 45, 48, 53, 54, 62, 66, 70, 77, 82, 84, 89, 97, 98, 106, 108, 109, 109, 111, 112, 112, 116, 123, 126, 130, 136, 146, 147, 149, 158, 159, 160, 173, 174, 188, 210, 222, 223, 225, 268, 269, 271, 271, 285, 287, 289, 290, 293, 294, 299, 301, 305, 308, 348, 348, 348, 353, 357, 362, 368, 383, 398, 398, 429, 429, 430, 431, 454, 454, 466, 466, 470, 470, 498, 500, 587, 588, 617, 617, 818, 818, 824, 825, 834, 836, 837, 839, 864, 864, 883, 884, 891, 892, 893, 894, 927, 927, 963, 964, 979, 980, 1002, 1003, 1027, 1032, 1035, 1040, 1056, 1057, 1057, 1058, 1069, 1069, 1074, 1074, 1104, 1104, 1117, 1117, 1125, 1125, 1133, 1133, 1187, 1187, 1193, 1193, 1198, 1198, 1200, 1202, 1221, 1221, 1226, 1226, 1310, 1311, 1315, 1316, 1329, 1329, 1337, 1338, 1338, 1340, 1342, 1343, 1352, 1352, 1354, 1355, 1401, 1402, 1406, 1406, 1420, 1420, 1422, 1423, 1431, 1432, 1434, 1436, 1461, 1462, 1462, 1462, 1475, 1475, 1480, 1482, 1482, 1483, 1484, 1484, 1484, 1487, 1487, 1488, 1489, 1491, 1493, 1495, 1536, 1538, 1538, 1540, 1664, 1664, 1666, 1666, 2534, 2535, 2571, 2605, 2943, 2943, 2944, 2944, 2969, 2969, 2970, 2970, 3036, 3037, 3037, 3037, 3038, 3038, 3039, 3039, 3073, 3073, 3073, 3073, 3083, 3083, 3083, 3083, 3106, 3106, 3106, 3106, 3109, 3109, 3110, 3110, 3124, 3126, 3128, 3133, 3330, 3331, 3332, 3333], "highest_longitudinal_frequency_at_gamma_cm-1": 3337, "frequencies_at_zone_boundary_cm-1": {"q = (0, 1/2, 0)": [20, 20, 22, 22, 38, 38, 42, 42, 52, 52, 62, 62, 78, 78, 82, 82, 90, 90, 103, 103, 109, 109, 110, 110, 113, 113, 119, 119, 128, 128, 142, 142, 148, 148, 160, 160, 166, 166, 182, 182, 221, 221, 224, 224, 268, 268, 271, 271, 286, 286, 290, 290, 293, 293, 300, 300, 307, 307, 349, 349, 351, 351, 360, 360, 382, 382, 398, 398, 429, 429, 430, 430, 454, 454, 466, 466, 470, 470, 500, 500, 589, 589, 617, 617, 818, 818, 824, 824, 835, 835, 839, 839, 864, 864, 884, 884, 892, 892, 894, 894, 927, 927, 964, 964, 980, 980, 1002, 1002, 1029, 1029, 1038, 1038, 1056, 1056, 1058, 1058, 1069, 1069, 1074, 1074, 1104, 1104, 1117, 1117, 1125, 1125, 1133, 1133, 1187, 1187, 1193, 1193, 1198, 1198, 1201, 1201, 1221, 1221, 1226, 1226, 1311, 1311, 1316, 1316, 1329, 1329, 1337, 1337, 1339, 1339, 1342, 1342, 1352, 1352, 1355, 1355, 1402, 1402, 1406, 1406, 1420, 1420, 1423, 1423, 1431, 1431, 1436, 1436, 1462, 1462, 1462, 1462, 1475, 1475, 1480, 1480, 1483, 1483, 1484, 1484, 1485, 1485, 1488, 1488, 1490, 1490, 1494, 1494, 1538, 1538, 1540, 1540, 1664, 1664, 1666, 1666, 2535, 2535, 2604, 2604, 2943, 2943, 2944, 2944, 2969, 2969, 2970, 2970, 3036, 3036, 3037, 3037, 3038, 3038, 3039, 3039, 3073, 3073, 3073, 3073, 3083, 3083, 3083, 3083, 3106, 3106, 3106, 3106, 3109, 3109, 3110, 3110, 3127, 3127, 3134, 3134, 3331, 3331, 3333, 3333], "q = (0, 1/2, 1/2)": [26, 26, 32, 32, 35, 35, 41, 41, 50, 50, 56, 56, 76, 76, 81, 81, 98, 98, 99, 99, 108, 108, 111, 111, 113, 113, 115, 115, 130, 130, 140, 140, 157, 157, 160, 160, 162, 162, 186, 186, 202, 202, 224, 224, 268, 268, 271, 271, 287, 287, 290, 290, 294, 294, 306, 306, 325, 325, 327, 327, 355, 355, 357, 357, 373, 373, 398, 398, 433, 433, 434, 434, 466, 466, 466, 466, 478, 478, 478, 478, 602, 602, 602, 602, 821, 821, 821, 821, 835, 835, 838, 838, 876, 876, 876, 876, 892, 892, 893, 893, 939, 939, 941, 941, 995, 995, 995, 995, 1031, 1031, 1037, 1037, 1056, 1056, 1059, 1059, 1071, 1071, 1071, 1071, 1111, 1111, 1111, 1111, 1129, 1129, 1129, 1129, 1190, 1190, 1190, 1190, 1199, 1199, 1200, 1200, 1222, 1222, 1223, 1223, 1312, 1312, 1314, 1314, 1333, 1333, 1334, 1334, 1340, 1340, 1341, 1341, 1352, 1352, 1354, 1354, 1403, 1403, 1404, 1404, 1423, 1423, 1423, 1423, 1434, 1434, 1434, 1434, 1462, 1462, 1462, 1462, 1475, 1475, 1481, 1481, 1483, 1483, 1483, 1483, 1486, 1486, 1487, 1487, 1492, 1492, 1493, 1493, 1537, 1537, 1538, 1538, 1665, 1665, 1665, 1665, 2557, 2557, 2566, 2566, 2943, 2943, 2944, 2944, 2969, 2969, 2970, 2970, 3037, 3037, 3037, 3037, 3038, 3038, 3039, 3039, 3073, 3073, 3073, 3073, 3083, 3083, 3083, 3083, 3106, 3106, 3106, 3106, 3110, 3110, 3110, 3110, 3125, 3125, 3132, 3132, 3330, 3330, 3335, 3335], "q = (0, 0, 1/2)": [26, 26, 31, 31, 34, 34, 40, 40, 49, 49, 60, 60, 68, 68, 87, 87, 96, 96, 100, 100, 108, 108, 111, 111, 114, 114, 115, 115, 131, 131, 140, 140, 155, 155, 157, 157, 165, 165, 186, 186, 202, 202, 224, 224, 268, 268, 271, 271, 287, 287, 290, 290, 294, 294, 306, 306, 325, 325, 326, 326, 356, 356, 357, 357, 372, 372, 398, 398, 433, 433, 435, 435, 466, 466, 466, 466, 478, 478, 478, 478, 602, 602, 603, 603, 821, 821, 821, 821, 835, 835, 838, 838, 876, 876, 877, 877, 892, 892, 893, 893, 939, 939, 941, 941, 995, 995, 995, 995, 1031, 1031, 1037, 1037, 1056, 1056, 1059, 1059, 1071, 1071, 1071, 1071, 1110, 1110, 1111, 1111, 1129, 1129, 1129, 1129, 1190, 1190, 1190, 1190, 1199, 1199, 1200, 1200, 1222, 1222, 1223, 1223, 1312, 1312, 1314, 1314, 1333, 1333, 1334, 1334, 1340, 1340, 1341, 1341, 1353, 1353, 1353, 1353, 1403, 1403, 1404, 1404, 1422, 1422, 1423, 1423, 1434, 1434, 1434, 1434, 1462, 1462, 1462, 1462, 1475, 1475, 1481, 1481, 1482, 1482, 1484, 1484, 1486, 1486, 1487, 1487, 1492, 1492, 1493, 1493, 1537, 1537, 1538, 1538, 1665, 1665, 1665, 1665, 2556, 2556, 2566, 2566, 2943, 2943, 2944, 2944, 2969, 2969, 2970, 2970, 3037, 3037, 3037, 3037, 3038, 3038, 3039, 3039, 3073, 3073, 3073, 3073, 3083, 3083, 3083, 3083, 3106, 3106, 3106, 3106, 3109, 3109, 3110, 3110, 3124, 3124, 3132, 3132, 3330, 3330, 3335, 3335], "q = (1/2, 0, 1/2)": [45, 45, 50, 50, 57, 57, 58, 58, 71, 71, 73, 73, 81, 81, 87, 87, 97, 97, 107, 107, 108, 108, 121, 121, 122, 122, 132, 132, 134, 134, 144, 144, 147, 147, 154, 154, 165, 165, 169, 169, 186, 186, 198, 198, 267, 267, 271, 271, 289, 289, 295, 295, 319, 319, 320, 320, 332, 332, 332, 332, 348, 348, 361, 361, 373, 373, 384, 384, 429, 429, 430, 430, 467, 467, 468, 468, 478, 478, 479, 479, 600, 600, 602, 602, 821, 821, 822, 822, 833, 833, 835, 835, 875, 875, 876, 876, 892, 892, 893, 893, 940, 940, 941, 941, 995, 995, 997, 997, 1028, 1028, 1030, 1030, 1054, 1054, 1055, 1055, 1072, 1072, 1072, 1072, 1111, 1111, 1111, 1111, 1131, 1131, 1131, 1131, 1185, 1185, 1186, 1186, 1200, 1200, 1205, 1205, 1221, 1221, 1222, 1222, 1317, 1317, 1318, 1318, 1334, 1334, 1335, 1335, 1344, 1344, 1346, 1346, 1358, 1358, 1358, 1358, 1400, 1400, 1400, 1400, 1421, 1421, 1422, 1422, 1428, 1428, 1430, 1430, 1461, 1461, 1461, 1461, 1470, 1470, 1476, 1476, 1485, 1485, 1485, 1485, 1487, 1487, 1489, 1489, 1496, 1496, 1497, 1497, 1538, 1538, 1539, 1539, 1665, 1665, 1666, 1666, 2551, 2551, 2554, 2554, 2942, 2942, 2944, 2944, 2970, 2970, 2970, 2970, 3037, 3037, 3037, 3037, 3038, 3038, 3038, 3038, 3073, 3073, 3073, 3073, 3083, 3083, 3083, 3083, 3106, 3106, 3107, 3107, 3109, 3109, 3109, 3109, 3124, 3124, 3128, 3128, 3330, 3330, 3331, 3331], "q = (1/2, 0, 0)": [46, 47, 53, 55, 57, 58, 62, 63, 73, 73, 74, 75, 80, 81, 86, 91, 93, 95, 99, 105, 110, 112, 113, 114, 117, 121, 133, 139, 140, 144, 144, 144, 145, 148, 150, 157, 158, 160, 165, 175, 179, 179, 209, 215, 267, 268, 269, 270, 289, 289, 293, 294, 295, 295, 329, 330, 330, 331, 344, 345, 351, 353, 361, 364, 371, 375, 383, 386, 425, 426, 426, 428, 452, 453, 470, 470, 473, 474, 496, 497, 584, 586, 615, 618, 818, 818, 825, 826, 832, 834, 834, 836, 864, 865, 883, 884, 892, 892, 894, 895, 927, 927, 963, 963, 980, 982, 1000, 1002, 1024, 1025, 1031, 1032, 1053, 1054, 1055, 1057, 1071, 1071, 1073, 1073, 1105, 1106, 1117, 1117, 1126, 1126, 1135, 1136, 1183, 1183, 1187, 1187, 1201, 1201, 1204, 1206, 1222, 1223, 1223, 1224, 1316, 1317, 1320, 1320, 1330, 1330, 1336, 1336, 1341, 1343, 1348, 1349, 1358, 1358, 1358, 1359, 1398, 1398, 1402, 1402, 1420, 1421, 1423, 1423, 1426, 1428, 1431, 1431, 1460, 1460, 1462, 1462, 1470, 1470, 1476, 1477, 1482, 1482, 1484, 1485, 1485, 1486, 1491, 1492, 1495, 1497, 1497, 1498, 1537, 1537, 1539, 1539, 1663, 1664, 1666, 1667, 2534, 2535, 2567, 2569, 2942, 2943, 2944, 2944, 2969, 2970, 2970, 2970, 3037, 3037, 3037, 3037, 3038, 3038, 3038, 3038, 3073, 3073, 3073, 3073, 3083, 3083, 3083, 3083, 3106, 3106, 3107, 3107, 3109, 3109, 3109, 3109, 3125, 3126, 3127, 3127, 3329, 3330, 3331, 3331], "q = (1/2, 1/2, 1/2)": [47, 47, 48, 48, 57, 57, 57, 57, 70, 70, 72, 72, 86, 86, 88, 88, 96, 96, 104, 104, 108, 108, 119, 119, 123, 123, 127, 127, 139, 139, 142, 142, 148, 148, 154, 154, 165, 165, 169, 169, 186, 186, 198, 198, 267, 267, 271, 271, 289, 289, 295, 295, 318, 318, 321, 321, 331, 331, 332, 332, 348, 348, 361, 361, 373, 373, 384, 384, 429, 429, 430, 430, 467, 467, 468, 468, 478, 478, 479, 479, 600, 600, 602, 602, 821, 821, 822, 822, 833, 833, 835, 835, 875, 875, 876, 876, 892, 892, 893, 893, 940, 940, 941, 941, 995, 995, 997, 997, 1028, 1028, 1030, 1030, 1054, 1054, 1055, 1055, 1072, 1072, 1072, 1072, 1111, 1111, 1111, 1111, 1131, 1131, 1131, 1131, 1185, 1185, 1185, 1185, 1200, 1200, 1205, 1205, 1221, 1221, 1222, 1222, 1317, 1317, 1318, 1318, 1334, 1334, 1335, 1335, 1344, 1344, 1346, 1346, 1358, 1358, 1358, 1358, 1400, 1400, 1400, 1400, 1421, 1421, 1422, 1422, 1428, 1428, 1430, 1430, 1461, 1461, 1461, 1461, 1470, 1470, 1476, 1476, 1485, 1485, 1485, 1485, 1487, 1487, 1489, 1489, 1496, 1496, 1497, 1497, 1539, 1539, 1539, 1539, 1665, 1665, 1665, 1665, 2552, 2552, 2553, 2553, 2943, 2943, 2944, 2944, 2970, 2970, 2970, 2970, 3037, 3037, 3037, 3037, 3038, 3038, 3038, 3038, 3073, 3073, 3073, 3073, 3083, 3083, 3083, 3083, 3106, 3106, 3107, 3107, 3109, 3109, 3109, 3109, 3125, 3125, 3128, 3128, 3330, 3330, 3331, 3331], "q = (1/2, 1/2, 0)": [49, 49, 50, 50, 57, 57, 63, 63, 72, 72, 77, 77, 82, 82, 86, 86, 97, 97, 103, 103, 109, 109, 114, 114, 118, 118, 134, 134, 143, 143, 145, 145, 146, 146, 154, 154, 161, 161, 168, 168, 179, 179, 212, 212, 267, 267, 269, 269, 289, 289, 294, 294, 295, 295, 328, 328, 331, 331, 344, 344, 352, 352, 363, 363, 373, 373, 385, 385, 425, 425, 427, 427, 452, 452, 470, 470, 474, 474, 497, 497, 585, 585, 616, 616, 818, 818, 825, 825, 833, 833, 835, 835, 864, 864, 883, 883, 892, 892, 894, 894, 927, 927, 963, 963, 981, 981, 1001, 1001, 1025, 1025, 1032, 1032, 1053, 1053, 1056, 1056, 1071, 1071, 1073, 1073, 1105, 1105, 1117, 1117, 1126, 1126, 1135, 1135, 1182, 1182, 1187, 1187, 1201, 1201, 1205, 1205, 1223, 1223, 1224, 1224, 1316, 1316, 1320, 1320, 1330, 1330, 1336, 1336, 1342, 1342, 1349, 1349, 1358, 1358, 1359, 1359, 1398, 1398, 1402, 1402, 1421, 1421, 1423, 1423, 1427, 1427, 1431, 1431, 1460, 1460, 1462, 1462, 1470, 1470, 1476, 1476, 1482, 1482, 1485, 1485, 1486, 1486, 1492, 1492, 1496, 1496, 1498, 1498, 1537, 1537, 1539, 1539, 1664, 1664, 1666, 1666, 2534, 2534, 2568, 2568, 2943, 2943, 2944, 2944, 2970, 2970, 2970, 2970, 3037, 3037, 3037, 3037, 3038, 3038, 3038, 3038, 3073, 3073, 3073, 3073, 3083, 3083, 3083, 3083, 3106, 3106, 3107, 3107, 3109, 3109, 3109, 3109, 3126, 3126, 3127, 3127, 3330, 3330, 3331, 3331]}, "dispersion_cm-1": {"(ζ, 0, 0)": {"ζ = 0": [0, 0, 0, 31, 32, 36, 45, 48, 53, 57, 62, 67, 70, 78, 82, 84, 89, "…", 3133, 3330, 3331, 3332, 3333], "ζ = 1/4*": [29, 29, 42, 49, 50, 51, 60, 61, 64, 70, 72, 74, 78, 82, 83, "…", 3128, 3129, 3329, 3331, 3331, 3332], "ζ = 1/2": [46, 47, 53, 55, 57, 58, 62, 63, 73, 73, 74, 75, 80, 81, 86, "…", 3127, 3329, 3330, 3331, 3331]}, "(0, ζ, 0)": {"ζ = 0": [0, 0, 0, 31, 32, 36, 45, 50, 53, 54, 62, 66, 70, 77, 83, 84, 89, "…", 3133, 3135, 3331, 3332, 3333, 3333], "ζ = 1/4*": [10, 12, 21, 28, 29, 37, 45, 48, 51, 57, 59, 64, 73, 77, 82, "…", 3133, 3134, 3331, 3331, 3333, 3333], "ζ = 1/2": [20, 20, 22, 22, 38, 38, 42, 42, 52, 52, 62, 62, 78, 78, 82, 82, 90, 90, 103, 103, 109, 109, 110, 110, 113, 113, 119, 119, 128, 128, "…", 3110, 3110, 3127, 3127, 3134, 3134, 3331, 3331, 3333, 3333]}, "(0, 0, ζ)": {"ζ = 0": [0, 0, 0, 31, 32, 36, 45, 48, 53, 54, 62, 66, 70, 82, 82, 84, 89, "…", 3133, 3330, 3331, 3332, 3337], "ζ = 1/4*": [19, 20, 24, 32, 34, 36, 39, 45, 49, 58, 58, 59, 70, 76, 82, "…", 3133, 3329, 3331, 3333, 3337], "ζ = 1/2": [26, 26, 31, 31, 34, 34, 40, 40, 49, 49, 60, 60, 68, 68, 87, 87, 96, 96, 100, 100, 109, 109, 111, 111, 114, 114, 115, 115, 131, 131, "…", 3109, 3109, 3109, 3109, 3124, 3124, 3132, 3132, 3330, 3330, 3335, 3335]}}, "density_of_states": {"bin_width_cm-1": 200, "percent_of_modes": [17, 11, 6, 1, 10, 11, 10, 15, 2, 0, 0, 0, 2, 0, 3, 12, 2]}, "mean_frequency_cm-1": 1218, "mean_frequency_by_element_cm-1": {"N": 738, "H": 1721, "Ga": 183, "C": 831, "S": 229}, "debye_temperature_of_the_mean_frequency_K": 2337, "widest_gap_cm-1": 867, "branch_groups": [{"branches": 44, "range_cm-1": [0, 225], "kinetic_energy_percent": {"C": 29, "S": 27, "Ga": 19, "N": 15, "H": 11}}, {"branches": 4, "range_cm-1": [267, 271], "kinetic_energy_percent": {"H": 51, "C": 40}}, {"branches": 20, "range_cm-1": [285, 398], "kinetic_energy_percent": {"S": 61, "Ga": 19}}, {"branches": 4, "range_cm-1": [425, 435], "kinetic_energy_percent": {"H": 44, "C": 31, "N": 24}}, {"branches": 8, "range_cm-1": [452, 501], "kinetic_energy_percent": {"C": 40, "N": 32, "H": 28}}, {"branches": 4, "range_cm-1": [584, 618], "kinetic_energy_percent": {"H": 62, "N": 20, "C": 18}}, {"branches": 4, "range_cm-1": [818, 826], "kinetic_energy_percent": {"C": 53, "H": 24, "N": 23}}, {"branches": 4, "range_cm-1": [832, 839], "kinetic_energy_percent": {"H": 59, "C": 30, "N": 11}}, {"branches": 4, "range_cm-1": [864, 884], "kinetic_energy_percent": {"N": 34, "C": 34, "H": 32}}, {"branches": 4, "range_cm-1": [891, 895], "kinetic_energy_percent": {"C": 44, "H": 38, "N": 18}}, {"branches": 4, "range_cm-1": [927, 964], "kinetic_energy_percent": {"H": 62, "C": 32}}, {"branches": 4, "range_cm-1": [979, 1003], "kinetic_energy_percent": {"H": 70, "C": 26}}, {"branches": 4, "range_cm-1": [1024, 1040], "kinetic_energy_percent": {"H": 62, "C": 37}}, {"branches": 4, "range_cm-1": [1053, 1059], "kinetic_energy_percent": {"H": 55, "C": 37}}, {"branches": 4, "range_cm-1": [1069, 1074], "kinetic_energy_percent": {"C": 48, "N": 28, "H": 24}}, {"branches": 8, "range_cm-1": [1104, 1136], "kinetic_energy_percent": {"H": 40, "C": 35, "N": 25}}, {"branches": 8, "range_cm-1": [1182, 1206], "kinetic_energy_percent": {"H": 73, "C": 20}}, {"branches": 4, "range_cm-1": [1221, 1226], "kinetic_energy_percent": {"H": 87, "C": 10}}, {"branches": 4, "range_cm-1": [1310, 1320], "kinetic_energy_percent": {"H": 81}}, {"branches": 12, "range_cm-1": [1329, 1359], "kinetic_energy_percent": {"H": 80, "C": 15}}, {"branches": 4, "range_cm-1": [1398, 1406], "kinetic_energy_percent": {"H": 71, "C": 26}}, {"branches": 8, "range_cm-1": [1420, 1436], "kinetic_energy_percent": {"H": 77, "C": 19}}, {"branches": 4, "range_cm-1": [1460, 1462], "kinetic_energy_percent": {"H": 91}}, {"branches": 16, "range_cm-1": [1470, 1498], "kinetic_energy_percent": {"H": 89}}, {"branches": 4, "range_cm-1": [1536, 1540], "kinetic_energy_percent": {"H": 82}}, {"branches": 4, "range_cm-1": [1663, 1667], "kinetic_energy_percent": {"H": 95}}, {"branches": 4, "range_cm-1": [2534, 2605], "kinetic_energy_percent": {"H": 91}}, {"branches": 4, "range_cm-1": [2942, 2944], "kinetic_energy_percent": {"H": 93}}, {"branches": 4, "range_cm-1": [2969, 2970], "kinetic_energy_percent": {"H": 94}}, {"branches": 8, "range_cm-1": [3036, 3039], "kinetic_energy_percent": {"H": 94}}, {"branches": 4, "range_cm-1": [3073, 3073], "kinetic_energy_percent": {"H": 92}}, {"branches": 4, "range_cm-1": [3083, 3083], "kinetic_energy_percent": {"H": 92}}, {"branches": 8, "range_cm-1": [3106, 3110], "kinetic_energy_percent": {"H": 91}}, {"branches": 4, "range_cm-1": [3123, 3137], "kinetic_energy_percent": {"H": 93}}, {"branches": 4, "range_cm-1": [3329, 3337], "kinetic_energy_percent": {"H": 93}}], "zero_point_energy_meV_per_atom": 226.6, "vibrational_free_energy_meV_per_atom": {"50 K": 226, "100 K": 225, "200 K": 219, "298 K": 210, "600 K": 164, "1000 K": 68}, "vibrational_entropy_J_per_K_mol_atoms": {"50 K": 1.4, "100 K": 3.6, "200 K": 7.4, "298 K": 10.6, "600 K": 18.6, "1000 K": 27.2}, "isochoric_heat_capacity_J_per_K_mol_atoms": {"50 K": 2.3, "100 K": 4.3, "200 K": 6.8, "298 K": 8.9, "600 K": 14.5, "1000 K": 18.7}, "isochoric_specific_heat_at_298_K_J_per_g_K": 0.806, "mean_on_site_force_constant_N_per_m": {"N": 780, "H": 229, "Ga": 194, "C": 829, "S": 125}, "rms_displacement_along_one_axis_at_298_K_Å": null, "rms_displacement_along_one_axis_at_0_K_Å": null, "rms_displacement_by_axis_at_298_K_Å": null}, "ground_state": {"method": "r²SCAN+rVV10", "program": "dft", "energy_above_hull_meV_per_atom": 96, "magnetic_order": "none"}, "notes_on_the_results": {"notes": ["The mode of 26 cm⁻¹ at q = (0, 1/2, 1/2) is within the calculation's noise of zero, and so might be imaginary.", "The zone's boundary is listed only where a wave doubles the cell. The softest mode there has 35% of its kinetic energy on Ga, 32% on S, 18% on C and 11% on N, and moves the atoms mostly along a.", "A mode at Γ or on the zone's boundary is too soft, beside the calculation's noise, to be sure of its frequency or that it's real, so the displacements are unsettled and may be far off, and the sums at 50 to 200 K are less sure than the rest."]}, "run_times": {"this_property": ["r²SCAN+rVV10 single point, 544 runs: from 17 s (80 atoms, 24 k-points) to 92 s (160 atoms, 12 k-points) on 16 vCPUs, summing to 7.2 h.", "r²SCAN DFPT permittivity and Born charges with their ground state (80 atoms, 12 k-points, further k-points of its own for the field's response): 82 s on 16 vCPUs (Intel Xeon).", "phonopy, phonon spectrum and thermal properties from given force constants (80 atoms): 29 s on 4 vCPUs (AMD EPYC).", "phonopy, phonon density of states from given force constants (80 atoms): 6 s on 4 vCPUs (AMD EPYC).", "phonopy, phonon dispersion from given force constants (80 atoms): 4 s on 4 vCPUs (AMD EPYC).", "Together these used 116 vCPU-hours."]}}